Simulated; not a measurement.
{"formula": "MnSeO3", "space_group": "P2_1/c", "property": "altermagnetism and spin splitting", "method": {"name": "r²SCAN+U (U = 1.7 eV on Mn)", "program": "dft", "known_error": "Its classing of a given order agreed with a second analysis for all 137 antiferromagnets in our tests, and r²SCAN overstated the largest splitting by 40% in the one metal that we set against photoemission (Yang et al., arXiv:2405.12575)."}, "notes": ["These values belong to the calculated collinear order, which may well not be the real one, and another order would have others.", "The remaining notes are on the crystal's structure and ground state.", "In our tests on oxides of divalent Mn or Ni, the gap in r²SCAN with a U was mostly too narrow, by up to 1.8 eV.", "r²SCAN+U can choose the wrong magnetic order, or give one to a crystal that really has none."], "values": {"is_altermagnet": true, "largest_spin_moment_within_a_sphere_μB": 4.2, "wave_type": "d", "mean_splitting_in_the_top_1_eV_of_filled_states_eV": 0.012, "mean_splitting_in_the_bottom_1_eV_of_empty_states_eV": 0.024, "largest_splitting_in_those_filled_states_eV": 0.069, "is_clearly_below_other_sorts_of_order": null, "best_other_order_less_best_altermagnet_meV_per_magnetic_atom": 0.9}, "measured": ["Measured on SeMnO3 (perovskite, Pnma): ordered moment 4.64 μB (for Mn, 2.6 K, neutron powder diffraction).", "Measured on MnSeO3 (Pnma): ordered moment 4.64 μB (for Mn, 2.6 K, neutron powder diffraction)."], "structure": {"cell": {"a": 8.057, "b": 8.353, "c": 10.51, "beta": 125.01}, "sites": [["Mn", "4e", 0.0253, 0.204, 0.0147], ["Mn", "4e", 0.3034, 0.1196, 0.8761], ["Se", "4e", 0.1383, 0.5031, 0.8314], ["Se", "4e", 0.4331, 0.6302, 0.21], ["O", "4e", 0.0287, 0.5119, 0.369], ["O", "4e", 0.0304, 0.0889, 0.641], ["O", "4e", 0.144, 0.1855, 0.3959], ["O", "4e", 0.2887, 0.705, 0.6555], ["O", "4e", 0.3381, 0.2096, 0.2337], ["O", "4e", 0.4719, 0.5849, 0.3845]], "relaxed_in": "r²SCAN+U (U = 1.7 eV on Mn)", "starting_structure": "a measured one from the Crystallography Open Database"}, "ground_state": {"method": "r²SCAN+U", "program": "dft", "energy_above_hull_meV_per_atom": 0, "magnetic_order": "antiferromagnetic"}, "notes_on_the_results": {"notes": ["In the calculated order, spins are opposed in all of the Mn1–Mn2 pairs at 3.37 Å and in none of the Mn1–Mn1 pairs at 3.42 Å. An element's sites are numbered as they come in the structure. The real crystal's pattern can be another.", "It is an altermagnet, of d-wave type. No translation or inversion takes one spin's atoms to the other's, but a twofold screw rotation does. So the two spins' bands are split, with a sign that changes across two surfaces through Γ. Of the orders that were searched, the best that isn't an altermagnet lies 0.9 meV per Mn higher. That compares the best order of each sort on the structure and k-points of the search's rougher runs, and so leaves out what each gains by relaxing. An order that alternates from cell to cell is no altermagnet. For each of the 7 distinct ways to double the cell, the one that is most like this order was also run, with no atom moved from this order's own relaxed structure. The lowest of those, which alternates across the (001) planes, lies 1.1 meV per Mn higher. The energy that is given for the best other order counts the lowest of the doubled cells too.", "The splittings leave out spin–orbit coupling, and are between each band and the same band of the other spin at its k-point. A mean splitting is over a mesh of 251 k-points that is skewed to keep off the planes where symmetry allows no splitting. The largest splitting found in the top 1 eV of the filled states is 0.069 eV, between −0.87 and −0.80 eV from the valence top, at a point near k = (0.01, 0.3, −0.26). Bands are paired in order of energy, which understates a splitting where they cross. Here k is in the reciprocal axes of the conventional cell."]}, "run_times": {"this_property": ["r²SCAN+U single point with band energies (40 atoms, 72 k-points, bands at 125 k-points, spin-polarised): 6.3 min on 16 vCPUs (Intel Xeon).", "r²SCAN+U single point, 8 runs (spin-polarised): from 52 s to 3.6 min (both of those: 80 atoms, 24 k-points) on 16 vCPUs, summing to 14 min.", "Together these used 5.5 vCPU-hours."]}}